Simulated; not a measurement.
{"formula": "Pb3(AsO4)2", "space_group": "P2_1/c", "property": "relaxed structure and formation energy", "method": {"name": "r²SCAN", "program": "dft", "known_error": "On oxides and halides in our tests, it missed measured formation enthalpies by 0.07 eV per atom and volumes by 1% on average. Its competing phases and elements may have used any of our builds. Put on one zero, their energies agreed within 0.13 meV per atom in nine of ten, but about one magnetic run in fifty ended in another state."}, "notes": ["A learned potential took the relaxation's first steps, and DFT finished it. No distortion of lower symmetry was looked for, except any that an order of spins or orbitals brings, so the crystal may be unstable against one.", "The values with spin–orbit coupling rest on a further run, with no atom moved. All the others leave it out. In our tests on four compounds of Pb, formation energies lay 0.12 eV per atom below measured enthalpies on average without the coupling, and 0.03 below with it.", "The hull is built from a list of measured and predicted phases of these elements, in the same method. Most of those were relaxed by a learned potential and then loosely by DFT, which in a few left the potential's cell as it was.", "Without spin–orbit coupling, which lowers free atoms of Tl, Pb, Bi and Po, the cohesive energy is too high.", "A label such as Pb1 counts that element's sites, in the structure's order.", "The formation energy is relative to fcc Pb, black As (not its usual form) and O₂ molecules.", "The gap in r²SCAN is typically 20 to 30% too narrow, by our tests.", "With spin–orbit coupling a gap in r²SCAN is usually too narrow, so it needn't be nearer the real one than the gap without."], "caution": "Some of these results are doubtful; see the notes after them.", "structure": {"cell": {"a": 7.511, "b": 6.221, "c": 9.434, "beta": 114.78}, "sites": [["Pb", "2a", 0, 0, 0], ["Pb", "4e", 0.3776, 0.0882, 0.7873], ["As", "4e", 0.2028, 0.5181, 0.9026], ["O", "4e", 0.0359, 0.0354, 0.7203], ["O", "4e", 0.255, 0.201, 0.5233], ["O", "4e", 0.2799, 0.7378, 0.0162], ["O", "4e", 0.3195, 0.0306, 0.2844]], "relaxed_in": "r²SCAN", "before_relaxation": {"source": "a measured one from the Crystallography Open Database", "space_group": "P2_1/c", "cell": {"a": 7.536, "b": 6.029, "c": 9.509, "beta": 115.15}, "sites": [["Pb", "2a", 0, 0, 0], ["Pb", "4e", 0.3762, 0.0783, 0.7872], ["As", "4e", 0.2047, 0.518, 0.9036], ["O", "4e", 0.03, 0.051, 0.707], ["O", "4e", 0.266, 0.209, 0.528], ["O", "4e", 0.286, 0.748, 0.013], ["O", "4e", 0.312, 0.02, 0.281]]}}, "values": {"formation_energy_eV_per_atom": -1.453, "energy_above_hull_meV_per_atom": 0, "cohesive_energy_eV_per_atom": 4.29, "band_gap_eV": 3.93, "gap_is_direct": false, "least_direct_gap_eV": 3.95, "density_g_per_cm3": 7.46, "volume_Å3_per_atom": 15.39, "magnetic_order": "none", "formation_energy_with_spin_orbit_eV_per_atom": -1.373, "band_gap_with_spin_orbit_eV": 3.64, "least_direct_gap_with_spin_orbit_eV": 3.65, "dimensions_of_bonding": 3, "is_polar": false, "nearest_neighbours_Å": {"As–O": 1.68, "Pb–O": 2.37}, "neighbours": {"Pb1": "8 O (4 at 2.61, 2 at 2.76 and 2 at 2.77 Å)", "Pb2": "5 O at 2.37 to 2.73 Å [2 more O at 3.04 to 3.10 Å]", "As": "4 O (2 at 1.68 and 2 at 1.71 Å) [AsO₄ tetrahedron, angles 105 to 115°]", "O1": "1 As at 1.68 Å and 2 Pb at 2.39 and 2.77 Å", "O2 and O3": "1 As at 1.68 to 1.71 Å and 2 Pb at 2.37 to 2.69 Å", "O4": "1 As at 1.71 Å and 3 Pb (1 at 2.41, 1 at 2.73 and 1 at 2.76 Å)"}, "shortest_distances_of_other_pairs_Å": {"Pb–Pb": 3.81}, "lowest_mixture_of_other_formulas": [{"formula": "Pb8O5(AsO4)2", "space_group": "C2/m", "share_of_atoms": 0.505, "formation_energy_eV_per_atom": -1.382, "structure_is_from": "the Materials Project"}, {"formula": "PbAs2O6", "space_group": "P-31m", "share_of_atoms": 0.494, "formation_energy_eV_per_atom": -1.393, "structure_is_from": "the Materials Project"}], "energy_above_that_mixture_meV_per_atom": -65}, "measured": ["Measured at an unlisted temperature: a = 7.536 Å, b = 6.029 Å, c = 9.509 Å and β = 115.15° (Viswanathan and Miehe, Zeitschrift für Kristallographie 148, 275, 1978; COD 8103732). The relaxed volume is 2.3% larger. In the measured cell, the relaxed fractional coordinates put every atom within 0.15 Å of its measured place.", "Measured: density 7.8 g/cm³.", "Measured: formation enthalpy -1780.2 kJ/mol (298 K).", "Measured: volume 15.04 Å³/atom (diffraction)."], "notes_on_the_results": {"notes": ["Through its 8 O, Pb1 shares edges with 4 Pb and 2 As, and corners with 2 Pb and 4 As. Through its 5 O, Pb2 shares edges with 2 Pb, and corners with 3 Pb (Pb–O–Pb 96 to 106°) and 5 As. Through its 4 O, As shares an edge with 1 Pb, and corners with 7 Pb.", "Another structure of this formula, one built by analogy with a form of Pb₃P₂O₈, in space group C2/c, lies 1 meV per atom above the crystal, which counts as a tie, and its volume is about 8% larger.", "The relaxed crystal is itself among the listed phases, one from the Materials Project, and the Materials Project or the COD lists a sample in its space group.", "No moments survive from a start with parallel spins.", "The band gap is indirect, from the zone-boundary point k = (0.5, 0.5, 0) to a point near k = (0.5, 0.41, 0). At their nearest, the two edges' k-points lie 0.09 Å⁻¹ apart. The least direct gap lies at a point near k = (0.5, 0.44, 0). Here k is in the reciprocal axes of the conventional cell."]}, "run_times": {"relaxation_and_ground_state": ["The learned potential PET-MAD, first guess at the structure, which DFT may not use (26 atoms): 32 s on 4 vCPUs (AMD EPYC).", "r²SCAN single point, 2 runs (26 atoms, 24 k-points): 12 s and 22 s (spin-polarised) on 4 vCPUs.", "r²SCAN relaxation, 2 runs (26 atoms): 30 s (24 k-points, 7 steps) and 57 s (100 k-points, 2 steps) on 4 vCPUs (Intel Xeon).", "r²SCAN single point with band energies, 3 runs (26 atoms, 24 k-points): from 12 s (bands at 31 k-points) to 19 s (bands at 72 k-points) on 16 vCPUs (AMD EPYC), summing to 44 s.", "r²SCAN+SOC single point with band energies, 2 runs (26 atoms, 24 k-points): 28 s (bands at 14 k-points) and 56 s (with a search for the band edges over many further k-points) on 16 vCPUs (AMD EPYC).", "Together these used 44 vCPU-minutes."]}}